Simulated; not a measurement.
{"formula": "Mg6Ga10Al", "space_group": "P-31m", "property": "electric field gradients and quadrupole couplings", "method": {"name": "r²SCAN", "program": "dft", "known_error": "In our tests on 74 crystals, 83 quadrupole couplings of various elements lay typically 10% from the measured ones, and within 25% four times in five, though small ones can be far off."}, "caution": "Some of these results are doubtful; see the notes after them.", "values": {"sites": null}, "structure": {"cell": {"a": 8.166, "c": 5.533}, "sites": [["Mg", "6k", 0.3625, 0, 0.1767], ["Ga", "2c", "1/3", "2/3", 0], ["Ga", "2d", "1/3", "2/3", 0.5], ["Ga", "6k", 0.2708, 0, 0.6632], ["Al", "1a", 0, 0, 0]], "relaxed_in": "r²SCAN", "starting_structure": "a calculated one from the Alexandria database"}, "ground_state": {"method": "r²SCAN", "program": "dft", "energy_above_hull_meV_per_atom": 146, "magnetic_order": "none"}, "notes_on_the_results": {"notes": ["The gradients are for atoms at rest. Vzz is the tensor's principal value of largest size, in 10²¹ V/m², and η its asymmetry. C_Q is the size of eQVzz/h, for ²⁷Al, which has spin 5/2 and Q = +146.6 mb (Stone, IAEA, INDC(NDS)-0833, 2021). A site's number counts its element's sites in the structure's order. None is given as a value, since a gradient at Al didn't settle.", "The gradient at Al didn't settle, since its Vzz of about +0.13 changes by 0.11 on a coarser mesh of k-points.", "Vzz at other sites: Mg −0.81 (with η = 0.90, so of unsure sign), Ga1 +2.63, Ga2 −3.75, Ga3 −4.78.", "At another element's site that isn't called unsure, a coarser mesh of k-points may change the gradient by up to a quarter, or by 0.04 × 10²¹ V/m² where it is small."]}, "run_times": {"this_property": ["r²SCAN single point with electric field gradients, 2 runs (17 atoms): 13 s (324 k-points) and 24 s (768 k-points) on 16 vCPUs (Intel Xeon)."]}}